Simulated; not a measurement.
{"reaction": "ScF3 + H2O → ScF2(OH) + HF", "what": "Exchange of F in scandium trifluoride with H2O, in the gas", "ligands": {"OH": "hydroxo"}, "about": "Each species is calculated as one uncharged molecule in vacuum, in its lowest form found, whatever its form in a real solid, liquid or vapour. Molecules are chosen to fill series, and some have never been made.", "series": ["Exchange of F in MF3 with H2O, in the gas", "Exchange of X in ScX3 with H2O, in the gas"], "method": {"program": "The DFT code, in Gaussian basis sets, with all electrons and scalar relativity (X2C).", "structures": "Shapes, conformers and spins were searched with the learned potential OrbMol-v2. The lowest few of each spin were then relaxed in PBE0-D3(BJ), which also gave the harmonic vibrations. That used x2c-TZVPPall on C and H, and the energies' basis on other atoms.", "energies": "Single points on those structures, each with a search for lower electronic states, in x2c-TZVPPall (quadruple zeta from K on) with added diffuse functions, and with no counterpoise correction. Open shells are unrestricted, and so is a singlet where that lowers it. Each species has the spin that is lowest in ωB97M-V, which is the main method. ωB97M(2) is a double hybrid.", "CCSD(T)": "On restricted Hartree–Fock orbitals, in x2c-TZVPPall, plus MP2's change on going to x2c-QZVPPall with added diffuse functions. Hf to Hg instead have cc-pwCVTZ-PP and cc-pwCVQZ-PP, with core potentials. The valence is correlated, with any shells just under it, and the rest is frozen. It isn't extrapolated to a complete basis.", "thermal_terms": "An ideal gas at 1 bar, of rigid rotors with PBE0-D3(BJ)'s unscaled harmonic vibrations. The entropy of modes under about 100 cm⁻¹ is damped by Grimme's formula. Only one conformer counts, so entropies and free energies of floppy molecules are rough. All the methods share these terms, and the spin–orbit shift.", "charges_and_bond_orders": "Intrinsic charges and spin populations come from the DFT code's own form of intrinsic atomic orbitals, and bond orders are Wiberg–Mayer indices in similar orbitals.", "spin_orbit_coupling": "Only degenerate radicals' first-order lowering is counted, from their PBE0 orbitals, or for a free atom from the DFT code's built-in PBE atom."}, "check_against_measurements": "This reaction counts as unchecked, as the check had too few cases like it. On 30 measured exchange enthalpies (nearly all the mean, per ligand, of replacing all of a centre's halides, methyls or hydrides with HF or water), ωB97M-V is off by a mean of 5 kJ/mol (11%), and passes the marks that were set beforehand.", "check_of_the_search": "Of 139 random reactions that were searched again, with 2.5 times the effort and other random starts, 0 of 263 species and 2 of 32 saddles came out over 4 kJ/mol lower. The largest fall in a barrier was 41 kJ/mol (13%). The reaction enthalpies moved by a mean of 0.1 kJ/mol (0.04%). That leaves out 1 whose repeat hadn't ended.", "products_less_reactants": {"enthalpy_at_298_K_kJ_per_mol": {"ωB97M-V": 50.4, "PBE0-D3(BJ)": 51.0, "r²SCAN-D4": 54.8, "ωB97M(2)": 49.9, "CCSD(T)": 44.7}, "agreement": "The 5 values agree on its sign. They span 10 kJ/mol, or 20% of ωB97M-V's.", "its_parts_kJ_per_mol": {"ωB97M-V electronic energy": 53.6, "spin–orbit shift": 0.0, "PBE0-D3(BJ) zero-point energy": -4.5, "heating to 298 K": 1.3}, "PBE0-D3(BJ)_entropy_at_298_K_J_per_mol_K": 9, "ωB97M-V_Gibbs_energy_at_1_bar_kJ_per_mol": {"298 K": 48, "500 K": 45, "700 K": 42}, "D3(BJ)_dispersion's_part_of_PBE0's_value_kJ_per_mol": -0.9}, "barrier": {"path": "One step, in the reactant's spin, in which one molecule of the co-reactant binds to the centre, and passes a hydrogen to the leaving ligand's donor atom. No other mechanism was searched, and one may be faster. Any complex of the two reactants isn't calculated here. Where a Lewis acid meets a base such as NH3 or H2O, the barrier from their complex can be higher by 100 kJ/mol or more.", "no_result": "The search ended on a saddle point, at -8 kJ/mol from the separate reactants in ωB97M-V's enthalpy, but there the moving hydrogen is 3.2 Å from the O that it leaves or joins, with almost no bond to it. So that is the top of a whole molecule's turning or parting, and isn't taken as this step's barrier. The transfer itself may have no saddle, or one that was missed."}, "species": [{"species": "ScF3", "name": "scandium trifluoride", "formula": "F3Sc", "spin": "singlet", "starts_relaxed": {"by the learned potential": 16, "by DFT, until clearly higher": 3}, "in_PBE0-D3(BJ)": {"bonds_to_the_centre": [{"ligand": "F", "count": 3, "distances_Å": {"Sc–F": 1.838}, "bond_order": 0.78, "relaxed_force_constant_N_per_m": 362, "ligand's_intrinsic_charge_e": -0.56}], "angles_degrees": {"F–Sc–F": [120]}, "centre's_charge_e": {"intrinsic": 1.68, "Bader": 2.2}, "dipole_moment_D": 0.0, "highest_filled_level_eV": -11.2, "orbital_gap_eV": 8.62, "zero_point_energy_kJ_per_mol": 14.9, "entropy_at_298_K_J_per_mol_K": 298, "strongest_harmonic_infrared_bands_[cm⁻¹,km/mol]": [[168, 29], [723, 611]], "atoms_Å": "Sc 0.000 0.000 0.000; F 0.886 -1.075 -1.199; F 0.022 1.825 -0.213; F -0.907 -0.750 1.411"}}, {"species": "H2O", "name": "water", "formula": "H2O", "smiles": "O", "spin": "singlet"}, {"species": "ScF2(OH)", "name": "difluoro(hydroxo)scandium", "formula": "HF2OSc", "spin": "singlet", "starts_relaxed": {"by the learned potential": 24, "by DFT, until clearly higher": 3}, "in_PBE0-D3(BJ)": {"bonds_to_the_centre": [{"ligand": "F", "count": 2, "distances_Å": {"Sc–F": 1.847}, "bond_order": 0.75, "relaxed_force_constant_N_per_m": 346, "ligand's_intrinsic_charge_e": -0.57}, {"ligand": "OH", "count": 1, "distances_Å": {"Sc–O": 1.852}, "bond_order": 0.96, "relaxed_force_constant_N_per_m": 387, "ligand's_intrinsic_charge_e": -0.47}], "angles_degrees": {"F–Sc–F": [119], "F–Sc–O": [121]}, "centre's_charge_e": {"intrinsic": 1.61, "Bader": 2.18}, "dipole_moment_D": 2.36, "highest_filled_level_eV": -9.31, "orbital_gap_eV": 7.17, "zero_point_energy_kJ_per_mol": 42.3, "entropy_at_298_K_J_per_mol_K": 322, "strongest_harmonic_infrared_bands_[cm⁻¹,km/mol]": [[134, 162], [396, 180], [706, 276], [757, 324], [4018, 192]], "atoms_Å": "Sc 0.000 0.000 0.000; F 0.312 0.352 -1.786; F 0.205 1.367 1.225; O -0.509 -1.693 0.553; H -0.770 -2.563 0.835"}}, {"species": "HF", "name": "hydrogen fluoride", "formula": "HF", "smiles": "F", "spin": "singlet"}], "run_times": ["search over shapes, conformers and spins, with the learned potential OrbMol-v2, 4 runs (2 to 5 atoms): 10 to 22 s each on 4 vCPUs (AMD EPYC).", "PBE0-D3(BJ) relaxations and vibrations, in the DFT code, 4 runs (2 to 5 atoms): 4 to 145 s each on 4 vCPUs (AMD EPYC).", "single points in four functionals, with PBE0's charges and bond orders, in the DFT code, 5 runs (2 to 7 atoms): 9 to 55 s each on 4 vCPUs (AMD EPYC).", "CCSD(T) in a triple-zeta basis, and MP2 in a quadruple-zeta one, in the DFT code, 3 runs (4 to 7 atoms): 18 to 75 s each on 8 vCPUs (AMD EPYC, Intel Xeon).", "CCSD(T) in a triple-zeta basis, and MP2 in a quadruple-zeta one, in the DFT code, 2 runs (2 to 3 atoms): 3 s each on 4 vCPUs (AMD EPYC).", "search for the saddle point, with the learned potential OrbMol-v2, 2 runs (7 atoms): 224 to 249 s each on 4 vCPUs (AMD EPYC).", "PBE0-D3(BJ) saddle search and vibrations, in the DFT code (7 atoms): 269 s on 4 vCPUs (AMD EPYC)."]}